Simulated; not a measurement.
{"formula": "NiFeV4O12", "space_group": "C2", "property": "a calculation that gave no result", "of": {"calculation": "a search for hops corrected by DFT", "settings": {"ion": "O", "by": "vacancy", "directions": 1}}, "method": {"name": "a search for hops corrected by DFT, for the crystal as relaxed in r²SCAN+U (U = 2.4 eV on Ni, 2.5 eV on Fe and 1 eV on V)", "program": "UPET 0.3.1, and the DFT code"}, "notes": ["The remaining notes are on the crystal's structure and ground state.", "In our tests on oxides, the gap in r²SCAN with a U missed measured ones by 0.5 eV on average, and was about as often too wide as too narrow.", "r²SCAN+U can choose the wrong magnetic order, or give one to a crystal that really has none."], "caution": "Some of these results are doubtful; see the notes after them.", "structure": {"cell": {"a": 9.927, "b": 8.966, "c": 5.78, "beta": 110.76}, "sites": [["Ni", "2a", 0, -0.0004, 0], ["Fe", "2b", 0, 0.1682, 0.5], ["V", "4c", 0.2022, 0.6761, 0.9904], ["V", "4c", 0.2038, 0.4942, 0.4945], ["O", "4c", 0.1143, 0.0039, 0.3844], ["O", "4c", 0.1168, 0.1648, 0.9008], ["O", "4c", 0.1368, 0.5935, 0.6939], ["O", "4c", 0.141, 0.5755, 0.1974], ["O", "4c", 0.1458, 0.8497, 0.9731], ["O", "4c", 0.1467, 0.3208, 0.4738]], "relaxed_in": "r²SCAN+U (U = 2.4 eV on Ni, 2.5 eV on Fe and 1 eV on V)", "starting_structure": "a calculated one from the Materials Project"}, "ground_state": {"method": "r²SCAN+U", "program": "dft", "energy_above_hull_meV_per_atom": 16, "magnetic_order": "ferromagnetic", "kind_of_order_is_decided_in_this_method": false}, "notes_on_the_results": {"notes": ["Those differ slightly, which adds to the error of any difference between the runs, and can by itself fail a check.", "No barrier is given for O by vacancies, since DFT didn't settle the saddle in 10 steps from the learned potential's structure. The search ran in the learned potential PET-OMat, in a supercell of 54 atoms that repeats every 9.0 Å, with the crystal's lattice held. The vacancy is made by removing O²⁻, against a uniform background charge. As the potential relaxes it in this supercell, without DFT, the vacancy is lowest at O5. It is 0.02 eV higher at O6; 0.09 eV higher at O2 (1 atom of V has moved 1.1 Å); 0.21 eV higher at O1 (1 atom of V has moved 1.1 Å); and 0.30 eV higher when split, with one O between two empty sites, O2 and O6, that lie 2.94 Å apart (that O has 2 V at 1.80 to 2.04 Å and 1 Fe at 2.08 Å). In r²SCAN+U, O6 is the lowest, and O2 is 0.16 eV higher, O5 is 0.22 eV higher, O1 is 0.29 eV higher and the split form on O2/O6 is 0.60 eV higher. Energies are counted from the vacancy's lowest form, and the potential's values, in the same supercell, are in brackets. Those values and all of the potential's other figures below come from structures that the potential relaxed and DFT didn't. The potential's figures are counted from its own lowest form, which it puts 0.04 eV below the one that is lowest in r²SCAN+U. The vacancy's hops calculated in r²SCAN+U are one from O6 to O6, of 3.03 Å in the ac plane, with its saddle at 0.91 eV (0.58); one from O5 to O5, of 3.02 Å in the ac plane, at 1.01 eV (0.61); one from O6 to O5, of 3.14 Å, at 1.95 eV (0.77). DFT's steps broke off before they had settled the saddle at 1.95 eV, so that energy is only the last step's, and is no result. The potential's own energies, on structures that it relaxed and DFT didn't, give 0.77 eV in this supercell. DFT has no energy for the saddle that limits the path, so none of its figures counts as a value. In the supercell the potential has 0.77 eV for the saddle that limits its own easiest path, and on the same structures, with no atom moved, a second potential, MACE-MPA-0, has 0.69 eV.", "The remaining notes are on the crystal's structure and ground state.", "The magnetic order is undecided, since the lowest states are too close to rank with confidence.", "The gap depends on the order: in r²SCAN+U and on the same k-points, another state, with opposed spins and no net moment, has a gap that is 0.06 eV wider."]}, "run_times": {"this_calculation": ["The learned potential PET-OMat, relaxations and nudged elastic bands for a vacancy's hops, then single points of the smaller cell in MACE-MPA-0 (53 atoms, at least 21 paths, minima and saddles relaxed again with 323 atoms): 2.6 h on 16 vCPUs (AMD EPYC).", "The learned potential PET-OMat, finite-difference Hessian to precondition DFT's steps, 8 runs (53 atoms): 23 to 48 s each on 4 vCPUs, summing to 4.2 min.", "r²SCAN+U single point, 12 runs (53 atoms, 1 k-point, spin-polarised, charged cell): 65 s to 2.9 min each on 4 vCPUs (Intel Xeon), summing to 22 min.", "r²SCAN+U single point, 31 runs (53 atoms, 1 k-point, spin-polarised, charged cell): 5.5 to 24 min each on 4 vCPUs, summing to 5.2 h.", "Together these used 64 vCPU-hours."]}}